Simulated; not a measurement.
{"formula": "RbAuF6", "space_group": "R-3", "property": "Bader charges", "method": {"name": "r²SCAN, with Bader's analysis of the density", "program": "our DFT code", "known_error": "In our tests on over 100 crystals, our DFT code's and VASP's mean charges of an element differed by 0.01 e in the median, and by about 0.3 e at most, in perchlorates, where our DFT code's match a calculation with all the electrons."}, "notes": ["A Bader charge is not an oxidation state: in a salt it's usually smaller, and in an alloy it also counts how the atoms share the space.", "Our own script averages the atoms' charges, and gives any maximum of the density on a bond between two like atoms of a non-metal or metalloid to those atoms.", "The values leave out spin–orbit coupling.", "The remaining notes are on the crystal's structure and ground state.", "In our tests on compounds of Rh, Ir, Pd, Pt or Au with oxygen or a halogen, the gap in r²SCAN was typically 30 to 50% narrower than HSE06's, which may itself be too wide."], "values": {"mean_charges_e": {"Rb": 0.94, "Au": 2.21, "F": -0.53}, "mean_basin_volumes_Å3": {"Rb": 25.0, "Au": 11.2, "F": 15.1}}, "structure": {"cell": {"a": 7.623, "c": 7.556}, "sites": [["Rb", "3a", 0, 0, 0], ["Au", "3b", 0, 0, 0.5], ["F", "18f", 0.0558, 0.2234, 0.6505]], "relaxed_in": "r²SCAN", "starting_structure": "a calculated one from the Materials Cloud three-dimensional crystals database, as copied in the data set Massive Atomic Diversity"}, "ground_state": {"method": "r²SCAN", "program": "our DFT code", "energy_above_hull_meV_per_atom": 0, "magnetic_order": "none"}, "run_times": {"this_property": ["Our DFT code, r²SCAN single point with Bader charges (8 atoms, 320 k-points): 7 s on 4 vCPUs (AMD EPYC)."]}}